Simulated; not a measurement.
{"formula": "Tl2TiCl4F2", "space_group": "C2/m", "property": "effective masses", "method": {"name": "r²SCAN+rVV10 without spin–orbit coupling or phonons, as the bare bands' conductivity masses, averaged over each edge's carriers at 300 K", "program": "The DFT code and BoltzTraP2 26.3.1", "known_error": "In our tests against HSE06 with spin–orbit coupling, r²SCAN's mean masses were 8% off for the electrons of 12 semiconductors and 13% off for the holes of nine, which were mostly too light."}, "notes": ["A carrier's mass is the harmonic mean over directions.", "The distance to the next band is the least at one k-point, among the states within 0.1 eV of the edge.", "Spin–orbit coupling on its heavy atoms can change the masses markedly.", "Coordinates of k are in the reciprocal axes of the conventional cell.", "The remaining notes are on the crystal's structure and ground state.", "The gap of a halide in r²SCAN+rVV10 is typically 25 to 35% too narrow, by our tests."], "structure": {"cell": {"a": 10.909, "b": 6.882, "c": 5.45, "beta": 99.96}, "sites": [["Tl", "4i", 0.3314, 0, 0.6883], ["Ti", "2a", 0, 0, 0], ["Cl", "8j", 0.0995, 0.2454, 0.8007], ["F", "4i", 0.132, 0, 0.2586]], "relaxed_in": "r²SCAN+rVV10", "starting_structure": "a calculated one from the Alexandria database"}, "values": {"electron_mass_mₑ": 2.7, "electron_masses_by_direction_mₑ": {"along b": 1.4, "at 3° from a": 3.4, "at 3° from the normal to the ab plane": 16}, "electron_density_of_states_mass_mₑ": 3.4, "effective_density_of_conduction_states_at_300_K_per_cm3": 1.6e+20, "conduction_bottom_at": "Γ", "distance_to_the_next_conduction_band_eV": 0.68, "hole_mass_mₑ": 1.5, "hole_masses_by_direction_mₑ": {"along [10−1]": 0.69, "along b": 2.3, "at 24° from the normal to the ab plane": 6.3}, "hole_density_of_states_mass_mₑ": 3.9, "effective_density_of_valence_states_at_300_K_per_cm3": 1.9e+20, "valence_top_at": "zone-boundary point k = (1, 0, 0)", "distance_to_the_next_valence_band_eV": 0.16}, "ground_state": {"method": "r²SCAN+rVV10", "program": "dft", "energy_above_hull_meV_per_atom": 13, "magnetic_order": "none"}, "run_times": {"this_property": ["r²SCAN+rVV10 single point with band energies, 5 runs (9 atoms, 50 k-points): from 6 s (bands at 89 k-points) to 23 s (bands at 301 k-points) on 16 vCPUs (Intel Xeon), summing to 75 s.", "BoltzTraP2, band interpolation and Boltzmann transport (9 atoms, 4 bands, 611 irreducible k-points): 8 s on 4 vCPUs (AMD EPYC).", "Together these used 21 vCPU-minutes."]}}